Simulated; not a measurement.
{"formula": "Np2SnCl8", "space_group": "C2/m", "property": "relaxed structure and formation energy", "method": {"name": "r²SCAN+rVV10", "program": "dft", "known_error": "On compounds of Pa to Cm in our tests, with or without rVV10, it missed over 50 measured formation enthalpies by 0.07 to 0.08 eV per atom and 147 volumes by 2.2% on average."}, "notes": ["A learned potential took the relaxation's first steps, and DFT finished it. No distortion of lower symmetry was looked for, except any that an order of spins or orbitals brings, so the crystal may be unstable against one.", "The values with spin–orbit coupling rest on a further run, with no atom moved and the spins started along c. All the others leave it out. With Pa to Cm we haven't tested the coupling's effect on the formation energy against measurement, and it can differ much between functionals and between programs.", "The hull is built from a list of measured and predicted phases of these elements, in the same method. Most of those were relaxed by a learned potential and then loosely by DFT, which in a few left the potential's cell as it was.", "In our tests the cohesive energies of Th to Cm missed by up to 1 eV per atom.", "A label such as Cl1 counts that element's sites, in the structure's order.", "The formation energy is relative to α-Np, grey Sn and Cl₂ molecules.", "Our list of phases has no other structure of this formula, so none was compared.", "A partly filled 5f shell has several states in r²SCAN, and a calculation can end in one that is up to 0.1 eV per atom above the lowest, with another gap and another ranking of the magnetic orders.", "The moments on neptunium are the spins alone, without the orbital moment, which opposes the spin and is usually as large or larger. The real moments on neptunium, and their order, may be quite different, or they may vanish.", "Neptunium has no stable isotope, so this crystal is radioactive.", "With spin–orbit coupling a gap in r²SCAN+rVV10 is usually too narrow, so it needn't be nearer the real one than the gap without.", "r²SCAN+rVV10 can choose the wrong magnetic order, or give one to a crystal that really has none."], "caution": "Some of these results are doubtful; see the notes after them.", "structure": {"cell": {"a": 20.125, "b": 4.078, "c": 7.14, "beta": 88.08}, "sites": [["Np", "4i", 0.3378, 0, 0.6662], ["Sn", "2a", 0, 0, 0], ["Cl", "4i", 0.1087, 0, 0.5522], ["Cl", "4i", 0.1429, 0, 0.05], ["Cl", "4i", 0.2661, 0, 0.3164], ["Cl", "4i", 0.4785, 0, 0.7391]], "relaxed_in": "r²SCAN+rVV10", "before_relaxation": {"source": "a calculated one from the Alexandria database", "space_group": "C2/m", "cell": {"a": 21.609, "b": 4.016, "c": 7.872, "beta": 96.78}, "sites": [["Np", "4i", 0.3406, 0, 0.6541], ["Sn", "2a", 0, 0, 0], ["Cl", "4i", 0.117, 0, 0.5384], ["Cl", "4i", 0.1339, 0, 0.0778], ["Cl", "4i", 0.2562, 0, 0.334], ["Cl", "4i", 0.4776, 0, 0.7456]]}}, "values": {"formation_energy_eV_per_atom": -2.107, "energy_above_hull_meV_per_atom": 67, "cohesive_energy_eV_per_atom": 4.27, "band_gap_eV": 1.74, "gap_is_direct": false, "least_direct_gap_eV": 1.77, "density_g_per_cm3": 4.97, "volume_Å3_per_atom": 26.62, "magnetic_order": "ferromagnetic", "kind_of_order_is_decided_in_this_method": false, "net_moment_μB_per_formula_unit": 8.0, "formation_energy_with_spin_orbit_eV_per_atom": -2.056, "band_gap_with_spin_orbit_eV": 1.58, "dimensions_of_bonding": 2, "is_polar": false, "nearest_neighbours_Å": {"Np–Cl": 2.76, "Sn–Cl": 2.81}, "neighbours": {"Np": "8 Cl at 2.76 to 2.93 Å", "Sn": "6 Cl (4 at 2.81 and 2 at 2.91 Å) [SnCl₆ octahedron, angles 75 to 105°]", "Cl1": "2 Np at 2.76 Å (95° apart)", "Cl2": "2 Np at 2.91 Å and 1 Sn at 2.91 Å", "Cl3": "3 Np (2 at 2.92 and 1 at 2.93 Å)", "Cl4": "2 Sn at 2.81 Å and 1 Np at 2.90 Å"}, "lowest_mixture_of_other_formulas": [{"formula": "NpCl3", "space_group": "P6_3/m", "share_of_atoms": 0.727, "formation_energy_eV_per_atom": -2.533, "structure_is_from": "the Materials Project"}, {"formula": "SnCl2", "space_group": "Pnma", "share_of_atoms": 0.273, "formation_energy_eV_per_atom": -1.218, "structure_is_from": "the Materials Project"}], "energy_above_that_mixture_meV_per_atom": 67}, "notes_on_the_results": {"notes": ["Through its 8 Cl, Np shares faces with 2 Np, and edges with 2 Np and 2 Sn. Through its 6 Cl, Sn shares edges with 4 Np and 2 Sn.", "The strongest bonds, judged by their lengths, form layers, and the shortest contact between those is Cl–Cl at 3.49 Å.", "The magnetic order is undecided, since the lowest states are too close to rank with confidence.", "The gap depends on the order: in r²SCAN+rVV10 and on the same k-points, another state, with opposed spins and no net moment, has a gap that is 0.16 eV wider.", "The band gap is indirect, from a point near k = (0.25, 0.1, 0.43) to a point near k = (0.49, 0, 0.17). At their nearest, the two edges' k-points lie 0.29 Å⁻¹ apart. Both edges of the gap belong to the majority spin. The least direct gap within one spin lies at a point near k = (0.62, 0.03, 0.25). r²SCAN puts the filled 5f levels of neptunium too high and the empty ones too low, so the real gap may be much wider than r²SCAN's, as it was by 1.5 to 2 eV in our tests of three dioxides. Here k is in the reciprocal axes of the conventional cell."]}, "run_times": {"relaxation_and_ground_state": ["The learned potential PET-OMat, first guess at the structure, which DFT may not use (11 atoms): 10 s on 4 vCPUs (AMD EPYC).", "r²SCAN+rVV10 single point, 10 runs (spin-polarised): from 62 s (11 atoms, 25 k-points, light settings) to 3.9 min (11 atoms, 36 k-points) on 4 vCPUs (Intel Xeon), summing to 16 min.", "r²SCAN+rVV10 single point, 16 runs (spin-polarised): from 16 s (22 atoms, 15 k-points, light settings) to 6.0 min (22 atoms, 75 k-points) on 16 vCPUs (Intel Xeon), summing to 15 min.", "r²SCAN+rVV10 relaxation, 4 runs (spin-polarised): from 78 s (11 atoms, 36 k-points, 2 steps) to 5.0 min (22 atoms, 72 k-points, 2 steps) on 16 vCPUs (Intel Xeon), summing to 13 min.", "r²SCAN+rVV10 relaxation (22 atoms, 75 k-points, spin-polarised, 2 steps): 5.6 min on 32 vCPUs (Intel Xeon).", "r²SCAN+rVV10 single point with band energies, 4 runs (11 atoms, spin-polarised): from 37 s (25 k-points, bands at 19 k-points) to 2.4 min (144 k-points, bands at 87 k-points) on 16 vCPUs (Intel Xeon), summing to 5.9 min.", "r²SCAN+rVV10+SOC single point with band energies, 2 runs (11 atoms, 25 k-points): 8.0 min (bands at 19 k-points) and 12 min (with a search for the band edges over many further k-points) on 16 vCPUs (Intel Xeon).", "Together these used 18 vCPU-hours."]}}